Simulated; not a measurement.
{"formula": "LaMgGa", "space_group": "Pnma", "property": "Bader charges", "method": {"name": "r²SCAN, with Bader's analysis of the density", "program": "our DFT code", "known_error": "In our tests on over 100 crystals, our DFT code's and VASP's mean charges of an element differed by 0.01 e in the median, and by about 0.3 e at most, in perchlorates, where our DFT code's match a calculation with all the electrons."}, "notes": ["A Bader charge is not an oxidation state: in a salt it's usually smaller, and in an alloy it also counts how the atoms share the space.", "Our own script averages the atoms' charges, and gives any maximum of the density on a bond between two like atoms of a non-metal or metalloid to those atoms.", "Electrons between the atoms, as in an electride, count as an atom's unless the density has a maximum there."], "values": {"mean_charges_e": {"La": 1.22, "Mg": 1.32, "Ga": -2.53}, "mean_basin_volumes_Å3": {"La": 26.6, "Mg": 9.0, "Ga": 40.9}}, "structure": {"cell": {"a": 7.787, "b": 4.606, "c": 8.532}, "sites": [["La", "4c", 0.0179, 0.25, 0.1823], ["Mg", "4c", 0.1456, 0.25, 0.5614], ["Ga", "4c", 0.2755, 0.25, 0.8842]], "relaxed_in": "r²SCAN", "starting_structure": "a calculated one from the Open Quantum Materials Database"}, "ground_state": {"method": "r²SCAN", "program": "our DFT code", "energy_above_hull_meV_per_atom": 34, "magnetic_order": "none"}, "notes_on_the_results": {"notes": ["The remaining notes are on the crystal's structure and ground state.", "The crystal lies 34 meV per atom above another structure of this formula, a measured one (COD 7222781) in space group P-62m."]}, "run_times": {"this_property": ["Our DFT code, r²SCAN single point with Bader charges (12 atoms, 320 k-points): 10 s on 16 vCPUs (AMD EPYC)."]}}